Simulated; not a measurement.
{"formula": "Ca3WO6", "space_group": "P2_1/c", "property": "relaxed structure and ground state", "method": {"name": "PBE0", "program": "dft", "in_general": "The crystal is relaxed with density functional theory in a plane-wave PAW code, using PBE0, a hybrid functional with a quarter of exact exchange, with spin. DFT starts from a learned potential's guess (PET-MAD or PET-OMat) where that lies near the starting structure, and from the starting structure too where the guess goes far. A few collinear magnetic orders are tried wherever a moment survives, and the relaxation keeps the starting symmetry unless such an order lowers it. All this is at 0 K, for perfectly ordered crystals, without zero-point energy, spin–orbit coupling, a Hubbard U or long-range dispersion forces. Here r²SCAN relaxes each crystal first and searches its magnetic orders. PBE0 then relaxes it again on a coarser k-mesh, and its energy is corrected to the usual mesh by the change that r²SCAN shows between the two. In HSE06, where we tested it, that leaves an error of about 2 meV per atom in an insulator, and up to 20 in a metal. Where both functionals give a crystal no moments and a gap of over 0.15 eV, and r²SCAN shows that the coarser mesh displaces its structure, that is corrected in the same way."}, "structure": {"cell": {"a": 5.531, "b": 5.806, "c": 9.712, "beta": 124.5}, "sites": [["Ca", "2a", 0, 0, 0], ["Ca", "4e", 0.2264, 0.0565, 0.7427], ["W", "2d", 0.5, 0, 0.5], ["O", "4e", 0.1684, 0.1758, 0.4504], ["O", "4e", 0.2603, 0.7269, 0.4277], ["O", "4e", 0.3912, 0.0551, 0.2766]], "relaxed_in": "PBE0", "starting_structure": "a measured one from the Crystallography Open Database", "before_relaxation": {"space_group": "P2_1/c", "cell": {"a": 5.552, "b": 5.81, "c": 9.728, "beta": 124.61}, "sites": [["Ca", "2a", 0, 0, 0], ["Ca", "4e", 0.2294, 0.0569, 0.7442], ["W", "2d", 0.5, 0, 0.5], ["O", "4e", 0.1676, 0.1755, 0.4505], ["O", "4e", 0.2641, 0.7248, 0.4306], ["O", "4e", 0.387, 0.0526, 0.2746]]}}, "values": {"volume_Å3_per_atom": 12.85, "density_g_per_cm3": 5.17, "formation_energy_eV_per_atom": -2.865, "band_gap_eV": 5.53, "least_direct_gap_eV": 5.73, "magnetic_order": "none"}, "measured": ["Measured at an unlisted temperature: a = 5.552 Å, b = 5.810 Å, c = 9.728 Å and β = 124.61° (Day et al., Journal of Solid State Chemistry, 2011; COD 1563081). The relaxed volume is 0.5% smaller. In the measured cell, the relaxed fractional coordinates put every atom within 0.03 Å of its measured place."], "notes_on_the_results": {"notes": ["Relaxed Ca₃WO₆: space group P2_1/c, 20 atoms in the primitive cell, 12.85 Å³ per atom, 5.17 g/cm³", "Neighbours: Ca1 has 6 O (2 at 2.27 and 4 at 2.33 Å) [CaO₆ octahedron, angles 84 to 96°]. Ca2 has 8 O at 2.32 to 3.00 Å [1 more O at 3.38 Å]. W has 6 O (2 at 1.91, 2 at 1.92 and 2 at 1.93 Å) [WO₆ octahedron]. O1 has 1 W at 1.91 Å and 4 Ca (2 at 2.27 to 2.34 and 2 at 2.71 to 2.76 Å). O2 has 1 W at 1.93 Å and 4 Ca (3 at 2.33 to 2.55 and 1 at 3.00 Å). O3 has 1 W at 1.92 Å and 3 Ca (1 at 2.32, 1 at 2.33 and 1 at 2.38 Å). The shortest Ca–Ca distance is 3.23 Å and Ca–W 3.30 Å.", "Formation energy: −2.865 eV per atom, from fcc Ca (space group Fm-3m), bcc W (space group Im-3m) and O₂ molecules.", "Magnetism: no moments.", "r²SCAN had relaxed the crystal to 12.84 Å³ per atom.", "Band gap (PBE0): 5.53 eV, indirect, from the zone-boundary point k = (0.5, 0, 0) to Γ. The least direct gap is 5.73 eV, at Γ. On this structure r²SCAN's gap is 3.69 eV, and its least direct gap is 3.93 eV. Here k is in the reciprocal axes of the conventional cell."]}, "run_times": {"this_calculation": ["r²SCAN single point, 2 runs (20 atoms): 5 s (12 k-points) and 16 s (36 k-points, spin-polarised) on 4 vCPUs (AMD EPYC).", "r²SCAN single point, 2 runs (20 atoms, 150 k-points): 8 to 18 s each on 16 vCPUs.", "r²SCAN relaxation (20 atoms, 36 k-points, 5 steps): 7 s on 16 vCPUs (AMD EPYC).", "PBE0 relaxation (20 atoms, 12 k-points, 4 steps): 17 s on 16 vCPUs (AMD EPYC).", "r²SCAN single point with band energies, 2 runs (20 atoms, 36 k-points): 22 s (bands at 51 k-points) and 25 s (bands at 97 k-points) on 16 vCPUs (Intel Xeon).", "r²SCAN single point with band energies (20 atoms, 36 k-points, bands at 10 k-points): 8 s on 4 vCPUs (AMD EPYC).", "PBE0 single point with band energies (20 atoms, 24 k-points, bands at 3 k-points): 29 s on 16 vCPUs (AMD EPYC).", "Together these used 36 vCPU-minutes."]}}